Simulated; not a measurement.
{"formula": "Ba3As2P4O16", "space_group": "C2/c", "property": "point defect", "of": {"defect": "interstitial Ba"}, "method": {"name": "r²SCAN supercell at one k-point, searched from several starting structures in PBEsol, corrected for its size, and set against HSE06's band edges", "program": "VASP 6.6.1, with our DFT code for the band edges and the permittivity, and pydefect 0.10.1 for the correction"}, "notes": ["Charges from +2 to −2 were calculated, in a supercell of 100 atoms whose images lie 11.2 Å apart. There, at one mean-value k-point, away from Γ, VASP relaxed ten defect structures with PBEsol, and then, with r²SCAN, the best at each charge that the defect held. A relaxation stops, often at its first step in the second functional, once it is predicted to gain under 4 meV more in the first or 8 meV in the second, and that gain is counted. One that runs out of steps may have up to 50 meV left. The size correction (after Kumagai and Oba) uses a static permittivity of 7.0 to 10.0 by axis.", "Only its likeliest places were calculated, so a lower one may have been missed. Only the nearest neighbours are listed, so longer bonds may be left out.", "The remaining notes are on the crystal's structure and ground state.", "The gap in r²SCAN is typically 20 to 30% too narrow, by our tests."], "caution": "Some of these results are doubtful; see the notes after them.", "structure": {"cell": {"a": 20.761, "b": 8.51, "c": 8.934, "beta": 107.73}, "sites": [["Ba", "4e", 0, 0.0321, 0.25], ["Ba", "8f", 0.2125, 0.0695, 0.7742], ["As", "8f", 0.0946, 0.4818, 0.6779], ["P", "8f", 0.1185, 0.2011, 0.0099], ["P", "8f", 0.1413, 0.3057, 0.4436], ["O", "8f", 0.0657, 0.2972, 0.3834], ["O", "8f", 0.0838, 0.07, 0.072], ["O", "8f", 0.0844, 0.3641, 0.0389], ["O", "8f", 0.1027, 0.1924, 0.8319], ["O", "8f", 0.163, 0.381, 0.6169], ["O", "8f", 0.1647, 0.4337, 0.339], ["O", "8f", 0.1823, 0.1588, 0.4561], ["O", "8f", 0.1945, 0.2054, 0.0928]], "relaxed_in": "r²SCAN", "starting_structure": "a guess, made by putting other elements into another crystal's structure, and relaxing or resizing it with learned potentials"}, "values": {"stable_charges": null, "transition_levels": null, "formation_energy_with_fermi_level_at_valence_band_top_eV": null, "formation_energy_with_fermi_level_in_mid_gap_eV": null}, "ground_state": {"method": "r²SCAN", "program": "our DFT code", "energy_above_hull_meV_per_atom": 0, "magnetic_order": "none"}, "notes_on_the_results": {"notes": ["The band edges are HSE06's, by our DFT code, 6.2 eV apart. Aligned by the mean electrostatic potential, HSE06's valence-band top lies 0.79 eV below r²SCAN's, and its conduction-band bottom 0.40 eV above r²SCAN's, whose gap is 4.98 eV with the supercell's settings. Unless it is said below, a deep level stays put while those edges move, so its depth changes by that edge's shift.", "The defect's levels aren't settled, since at a charge of 0 and −2 a run didn't finish or didn't settle.", "The study goes on without counting those runs of the defect, so none of the numbers below is settled. That leaves no calculated state at a charge of −2, though one there may be stable. It may lie far lower, so any formation energy below may be far too high, and any charge beyond those that were calculated is a guess. As the Fermi level rises through the gap, the defect's charge goes from +2 to +1, then 0, then −1. (+2/+1) lies 3.35 eV above the valence-band top and 2.82 eV below the conduction-band bottom. (+1/0) lies 3.49 eV above the valence-band top and 2.68 eV below the conduction-band bottom. (0/−1) lies 4.43 eV above the valence-band top and 1.74 eV below the conduction-band bottom.", "At a charge of +2, it has 6 O at 2.63 to 2.81 Å and 2 As at 2.93 Å. At a charge of +1, with one unpaired electron and 58% of the atoms' spin on one As, it has 8 O at 2.62 to 3.05 Å and 1 As at 3.03 Å, and one As atom has moved 1.5 Å away from it. At a charge of 0, it has 8 O at 2.65 to 3.12 Å and 2 As at 2.92 to 3.21 Å, and one As atom has moved 1.3 Å away from it. At a charge of −1, with one unpaired electron and 71% of the atoms' spin on one As, it has 8 O at 2.66 to 3.12 Å and 1 As at 2.90 Å, and one As atom has moved 1.4 Å away from it.", "Formation energy, not settled: 4.82 eV with the Fermi level in mid-gap (−1.35 eV at the valence-band top and 3.75 eV at the conduction-band bottom), under the conditions of growth that favour the defect most, with a chemical potential, counted from the element at 0 K, of −6.38 eV for Ba, in equilibrium with elemental As, solid As₂O₃ from the Materials Project and solid Ba₂P₂O₇ from the Materials Project. Under the conditions that favour it least, it costs 1.05 eV more. Where the energy is below zero, the defect would form until it had moved the Fermi level.", "At a charge of +1 the defect can capture a hole from the valence-band top, which frees 3.35 eV. Its luminescence isn't settled, since its levels aren't, so these numbers are only for information. The atoms then move, by 19.0 amu^½ Å in mass-weighted distance, and give 2.33 eV to phonons, so the emission peaks at 1.02 eV. Of that relaxation, 0.31 eV is the correction for the cell's size, mostly for the ions' polarisation beyond it. The motion and its forces are only those within the cell. By the forces that set off that motion, the phonons' mean energy is 38 meV, and so the Huang–Rhys factor is 61. That makes the band 0.70 eV wide at half its height in the cold, and 0.89 eV at 300 K. The two states' parabolas cross 0.11 eV up, which is the classical barrier to capture without light. Any error in HSE06's gap passes into these energies.", "At a charge of 0 and −2 at least one starting structure didn't settle, or rearranged the whole cell, and is left out. At a charge of −1 the defect has more electrons than its kind usually holds. The extra electrons may be trapped on the host's atoms beside it, and no run shows whether they would be lower if trapped far away."], "on_the_method": {"known_error": "This sort of defect wasn't checked systematically, but donors' levels deeper than 0.1 eV were 0.4 eV from measured ones on average, and anion vacancies' 0.6 eV; formation energies were 0.5 eV off for Schottky and Frenkel pairs, nearly all in halides, and a like calculation of neutral oxygen vacancies was 0.8 eV off."}}, "run_times": {"this_property": ["Our DFT code, r²SCAN single point (50 atoms, 15 k-points): 16 s on 16 vCPUs (Intel Xeon).", "Our DFT code, HSE06 single point with band energies (50 atoms, 9 k-points, bands at 3 k-points): 8.6 min on 16 vCPUs (Intel Xeon).", "Our DFT code, r²SCAN single point with band energies (50 atoms, 36 k-points, bands at 4 k-points): 11 s on 16 vCPUs (AMD EPYC).", "Our DFT code, r²SCAN DFPT Γ-point phonons, permittivity and Born charges with their ground state (50 atoms, 15 k-points, further k-points of its own for the field's response): 4.7 min on 16 vCPUs (Intel Xeon).", "pydefect, finite-size charge corrections, 11 runs: 2 to 3 s each on 4 vCPUs (AMD EPYC), summing to 27 s.", "Its runs, timed or not, include those on the perfect crystal, and any on an element, but not those behind its hull of competing phases."]}}